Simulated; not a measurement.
{"formula": "Cu4ZnFeGe2S8", "space_group": "Amm2", "property": "dielectric response", "method": {"name": "r²SCAN finite displacements for the vibrations and the Born charges, by forces and Berry phases, and HSE06 perturbation theory for the electronic permittivity, at 0 K, in its magnetic order and averaged over that order's domains", "program": "dft", "known_error": "In our tests of this method on magnetic insulators in which HSE06 gave a value, most of them with a U, the electronic permittivity was typically 5% from the measured one (12 crystals, whose mean errors reached 10%), and the static one typically 7% (15, many measured at room temperature, whose mean errors reached 21%)."}, "notes": ["Perturbation theory here doesn't take r²SCAN with spin, so the electronic permittivity is HSE06's, on the same structure.", "The indices and the reflectance, at normal incidence, hold well below the gap and above the vibrations, and the polarisability is by Clausius and Mossotti's relation. A single permittivity is a mean over directions, and the single index and the reflectance follow from the mean electronic permittivity. The principal indices are listed lowest first, and the birefringence is their spread.", "Tensors have x along a and y in the plane of a and b, and a Born tensor is that of the atom at its site's listed position, with a row for each direction of the field. An element's sites are numbered in the structure's order.", "The listed frequencies are harmonic, at Γ and transverse, with each degenerate set given once. Stability away from Γ wasn't calculated.", "The static permittivity is for a cell that keeps its shape, so it leaves out any part from a piezoelectric strain.", "The remaining notes are on the crystal's structure and ground state.", "r²SCAN can choose the wrong magnetic order, or give one to a crystal that really has none."], "caution": "Some of these results are doubtful; see the notes after them.", "values": {"static_permittivity": 8.81, "electronic_permittivity": 6.94, "ionic_permittivity": 1.87, "refractive_index": 2.63, "principal_refractive_indices": [2.608, 2.609, 2.685], "birefringence": 0.077, "reflectance_below_the_gap": 0.202, "electronic_polarisability_Å3_per_formula_unit": 46.8, "static_permittivity_tensor": [[8.99, 0, 0], [0, 9.04, 0], [0, 0, 8.4]], "electronic_permittivity_tensor": [[6.81, 0, 0], [0, 6.8, 0], [0, 0, 7.21]], "born_charges_e": [{"site": "Cu", "mean": 0.62, "tensor": [[0.69, -0.21, -0.03], [0.21, 0.68, -0.09], [-0.04, -0.06, 0.48]]}, {"site": "Zn", "mean": 2.18, "tensor": [[2.44, 0, 0], [0, 2.45, 0], [0, 0, 1.64]]}, {"site": "Fe", "mean": 1.5, "tensor": [[1.32, 0, 0], [0, 1.39, 0], [0, 0, 1.78]]}, {"site": "Ge1", "mean": 2.83, "tensor": [[3.06, 0, 0], [0, 2.66, 0], [0, 0, 2.75]]}, {"site": "Ge2", "mean": 2.87, "tensor": [[2.74, 0, 0], [0, 3.18, 0], [0, 0, 2.69]]}, {"site": "S1", "mean": -1.33, "tensor": [[-2.02, 0, -0.15], [0, -0.6, 0], [-0.35, 0, -1.36]]}, {"site": "S2", "mean": -1.62, "tensor": [[-2.36, 0, 0.02], [0, -1.16, 0], [0.24, 0, -1.34]]}, {"site": "S3", "mean": -1.61, "tensor": [[-1.01, 0, 0], [0, -2.38, 0.03], [0, 0.33, -1.43]]}, {"site": "S4", "mean": -1.37, "tensor": [[-0.77, 0, 0], [0, -2.06, 0.13], [0, 0.26, -1.27]]}], "infrared_active_frequencies_cm-1": [72, 73, 75, 82, 87, 89, 104, 105, 113, 113, 115, 155, 164, 170, 174, 178, 188, 191, 260, 260, 281, 285, 289, 302, 303, 304, 308, 314, 321, 322, 331, 336, 348, 354, 355, 361, 365, 378], "permittivity_that_each_adds": [0.02, 0.0, 0.01, 0.03, 0.03, 0.01, 0.0, 0.0, 0.0, 0.0, 0.0, 0.0, 0.0, 0.01, 0.04, 0.03, 0.0, 0.0, 0.29, 0.31, 0.03, 0.05, 0.01, 0.04, 0.09, 0.07, 0.05, 0.0, 0.1, 0.01, 0.0, 0.03, 0.11, 0.05, 0.17, 0.12, 0.16, 0.01], "other_optical_frequencies_cm-1": [64, 71, 93, 258, 270, 294, 322], "highest_polar_longitudinal_frequency_cm-1": 383}, "structure": {"cell": {"a": 7.487, "b": 7.488, "c": 10.534}, "sites": [["Cu", "8f", 0.2512, 0.2492, 0], ["Zn", "2a", 0, 0, 0.2499], ["Fe", "2b", 0.5, 0, 0.7504], ["Ge", "2a", 0, 0, 0.7513], ["Ge", "2b", 0.5, 0, 0.2488], ["S", "4c", 0.2459, 0, 0.8761], ["S", "4c", 0.258, 0, 0.3769], ["S", "4d", 0, 0.2422, 0.6224], ["S", "4e", 0.5, 0.2457, 0.1248]], "relaxed_in": "r²SCAN", "starting_structure": "a calculated one from the Materials Project"}, "ground_state": {"method": "r²SCAN", "program": "dft", "energy_above_hull_meV_per_atom": 2, "magnetic_order": "antiferromagnetic"}, "notes_on_the_results": {"notes": ["Of the 1.87 that the ions add to the mean permittivity, 0.31 comes from the vibration at 260 cm⁻¹ (kinetic energy 74% S and 18% Cu), 0.29 from that at 260 cm⁻¹ (74% S and 19% Cu) and 0.17 from that at 355 cm⁻¹ (73% S and 27% Ge). The polar vibrations' mean frequency, weighted by what each adds and taken over inverse squares, is 279 cm⁻¹. That leaves out those under 89 cm⁻¹, which together add only 0.09.", "The lowest optical vibration's kinetic energy is 78% Cu and 22% S, and the highest one's 73% S and 26% Ge.", "Where the gap without exact exchange is narrow or closed, as it is here, HSE06's electronic permittivity can be far off.", "For comparison, the crystal was relaxed again and calculated wholly in PBEsol, with a U of 3.5 eV on Fe. Its volume there is 1.4% smaller. Its gap on the k-mesh is then 0.65 eV. That gives a mean electronic permittivity of 10.17 and a static one of 12.1, with the lowest vibration at 61 cm⁻¹. That relaxation, and any run in PBEsol with phonons or Berry phases, count in this record's times, but not in its values.", "The remaining notes are on the crystal's structure and ground state.", "Without a U, the gap in r²SCAN of a compound with moments on an open d shell can be several times too narrow."]}, "run_times": {"this_property": ["r²SCAN finite-difference Γ-point phonons with their ground state (32 atoms, 45 k-points, spin-polarised): 87 min on 16 vCPUs (Intel Xeon).", "r²SCAN single point with Berry-phase polarisation, 57 runs (32 atoms, 96 k-points, spin-polarised): 89 s to 7.3 min each on 16 vCPUs, summing to 3.3 h.", "HSE06 single point (32 atoms, 18 k-points, spin-polarised): 3.8 min on 16 vCPUs (Intel Xeon).", "HSE06 DFPT permittivity and Born charges with their ground state (32 atoms, 18 k-points, further k-points of its own for the field's response, spin-polarised): 2.7 h on 32 vCPUs (Intel Xeon).", "PBEsol+U single point, 4 runs (32 atoms, spin-polarised): from 26 s (24 k-points) to 2.4 min (96 k-points) on 16 vCPUs (Intel Xeon), summing to 4.6 min.", "PBEsol+U search for the lowest filling of the orbitals (32 atoms, 9 k-points, spin-polarised, light settings): 3.1 min on 4 vCPUs (Intel Xeon).", "PBEsol+U relaxation (32 atoms, 36 k-points, spin-polarised, 5 steps): 2.5 min on 16 vCPUs (Intel Xeon).", "PBEsol+U single point with band energies, 4 runs (32 atoms, 75 k-points, spin-polarised): from 85 s (bands at 10 k-points) to 5.7 min (bands at 95 k-points) on 16 vCPUs (Intel Xeon), summing to 10 min.", "PBEsol+U DFPT Γ-point phonons, permittivity and Born charges with their ground state (32 atoms, 75 k-points, 175-point k-mesh for the density and further k-points of its own for the field's response, spin-polarised): 50 min on 32 vCPUs (Intel Xeon).", "Together these used 193 vCPU-hours."]}}